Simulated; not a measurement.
{"formula": "ZrTi2Ni3PdAs4", "space_group": "Pm", "property": "plasma frequency and Fermi velocity", "method": {"name": "r²SCAN", "program": "The DFT code and BoltzTraP2 26.3.1", "known_error": "In our tests on 28 metals, its plasma frequencies missed the measured ones by 13% in the median and were mostly too high, most of all in the magnets Fe and FeSn, at 1.7 and 2.6 times the measured."}, "notes": ["BoltzTraP2 interpolated the bands from 865 irreducible k-points. The sums over the Fermi surface are at 300 K, without spin–orbit coupling. The plasma frequency is Drude's, unscreened. All electrons are taken to have one mean free path λ, which isn't calculated. Correlations that make electrons heavier are left out."], "caution": "Some of these results are doubtful; see the notes after them.", "values": {"plasma_frequency_eV": 0.98, "rms_fermi_velocity_1e5_m_per_s": 1.9, "resistivity_times_mean_free_path_1e-16_ohm_m2": 107, "lowest_plasma_frequency_eV": 0.78, "highest_plasma_frequency_eV": 1.08, "resistivity_times_mean_free_path_along_best_axis_1e-16_ohm_m2": 89.7, "resistivity_times_mean_free_path_along_worst_axis_1e-16_ohm_m2": 167}, "structure": {"cell": {"a": 6.236, "b": 3.752, "c": 7.316, "beta": 90.83}, "sites": [["Zr", "1a", 0, 0, 0], ["Ti", "1b", 0.0693, 0.5, 0.3695], ["Ti", "1b", 0.565, 0.5, 0.4952], ["Ni", "1a", 0.3994, 0, 0.2409], ["Ni", "1a", 0.8887, 0, 0.6241], ["Ni", "1b", 0.6847, 0.5, 0.1252], ["Pd", "1b", 0.167, 0.5, 0.7443], ["As", "1a", 0.289, 0, 0.5474], ["As", "1a", 0.776, 0, 0.3159], ["As", "1b", 0.3091, 0.5, 0.0712], ["As", "1b", 0.7502, 0.5, 0.8014]], "relaxed_in": "r²SCAN", "starting_structure": "a calculated one from the Open Quantum Materials Database"}, "ground_state": {"method": "r²SCAN", "program": "dft", "energy_above_hull_meV_per_atom": 26, "magnetic_order": "none"}, "notes_on_the_results": {"notes": ["The plasma frequency is 1.08 eV along b, 1.07 at 24° from [101] and 0.78 at 14° from [10−1], with a root mean square of 0.98. On their own k-mesh, these sums have 0.16 states per eV and atom at the Fermi level.", "The resistivity times λ is 89.7 × 10⁻¹⁶ Ω m² at 24° from the normal to the bc plane, 92.9 along b and 167 at 16° from [10−1], with a harmonic mean of 107.", "In this method it has few carriers, whose number rests on a slight overlap of the bands, so these figures are only rough."]}, "run_times": {"this_property": ["r²SCAN single point with band energies, 5 runs (11 atoms, 256 k-points): from 19 s (bands at 124 k-points) to 62 s (bands at 865 k-points) on 16 vCPUs (AMD EPYC), summing to 3.0 min.", "BoltzTraP2, band interpolation and Boltzmann transport, 3 runs (11 atoms, 4 bands): from 2 s (124 irreducible k-points) to 5 s (865 irreducible k-points) on 4 vCPUs (AMD EPYC), summing to 9 s.", "Together these used 48 vCPU-minutes."]}}